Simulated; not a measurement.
{"film": "amorphous In–Ga oxide (In:Ga = 1:1)", "defect": "a doubly ionised oxygen vacancy", "series": "Oxygen vacancies in whole cells of amorphous In–Ga–Zn oxides, from film to film", "method": "Plane-wave PAW DFT in our DFT code, at the one k-point (¼, ¼, ¼) and at the film's own fixed lattice. r²SCAN found the structures, with the middle of a smooth cutoff at 330 eV in the searches and then at 540 eV. HSE06, DD-PBE0 and HISS are single points at those structures, at 510 eV. DD-PBE0 has 1/ε∞ = 0.275 of exact exchange, by the film's calculated ε∞, and HISS is a double range-separated hybrid. An even number of electrons was relaxed without spin, and then tested for a lower magnetic state in r²SCAN, but not in the hybrids. \"HSE06, relaxed\" has each structure converged again in HSE06. The search alone was at the k-point (½, ½, ½). A site is named by the metals about its O in the perfect film. A vacancy's site is the O's place that is left over when all O are matched to those by the least movement. The vacancy was relaxed at every O, and again with each near O halfway into it. Further starts came from a learned potential, which relaxed nine hard shakes at every O, and annealed the 16 lowest sites for 16 ps at up to 900 K. The neutral vacancy was relaxed at every O and about the lowest ionised forms, with metals drawn together, but had no anneal of its own, which may raise the level. A neutral form counts only if it keeps its electrons, though one that gives them to the conduction band may lie lower. A minimum or a hop wasn't kept if its atoms that move over 0.5 Å (16 or more, for a neutral form) form a chain across the cell, and so join their own images. A glass can relax for good when it's disturbed. So at low or limiting minima the defect was undone and the film relaxed, and any gain of over 0.05 eV was added back there, and at each minimum that is nearer to that film than to the first. That test can miss a gain, so a low site may still owe some of its depth to one. It can also find a gain that a form hadn't taken, which puts that form too high. A vacancy's O was put back in its own place and in other holes, 24 of them for the lowest sites. A minimum's chain across the cell was counted from the first film. But once the search had ended, up to two refused minima of charge +2 were tested further, if they lay over 0.05 eV under the lowest and had no chain as counted from a film that had relaxed for good. Each was kept if it stayed that low after more tests for a gain, and also after allowing for its change against plain vacancies in a cell four times as large. A gain that those tests found was also added back at any kept minimum that is nearer to its film than to every earlier one. The table's energies are r²SCAN single points at 540 eV on the search's structures. An O's lowest minimum may also be one that the search for hops came upon, and the low sites were searched hardest. The cell's lowest were relaxed again at 540 eV. A linear fit of ours, of the hybrids' energies to interatomic distances, then picked any further minima of charge +2 that a hybrid might put under the lowest, and up to three of those were converged too. One was passed over if it lay in another relaxed film, or if its own or a neighbour's undoing showed a gain in r²SCAN, or by that fit one of over half its depth in a hybrid. No value is the fit's. A formation energy has the Fermi level at the same method's conduction edge, with the atoms at rest, counts O from ½O₂ and H from ½H₂, and has Kumagai and Oba's correction for a charge's images, as the mean over the cell's converged structures at that charge. The level is the Fermi level at which the lowest forms that were found at the two charges tie, wherever they lie in the cell. It's counted from that edge, so one in the gap is negative. Lengths, charges and harmonic wavenumbers are r²SCAN's. In, Ga and Zn count as bonded to O within 2.65, 2.35 and 2.5 Å, and to H within 2.45, 2.2 and 2.25. A bond to O is broken or made if it passes that by 0.15 Å on both sides.", "film's_making": "The film is modelled by 8 cubic, periodic and stoichiometric cells of 180 atoms, with no surface and no hydrogen of their own. A learned potential cooled each from a melt, at 10 K/ps from 1,900 to 700 K, at no pressure. r²SCAN relaxed the cells to zero pressure, though a cube keeps a shear stress of about 1 GPa, and aged them: it put a vacancy (neutral, and +2) or a proton at each O, or a hydride beside each metal atom, relaxed, undid that and relaxed again, and kept any form that was over 0.04 eV lower with no O–O or metal–metal bond. A wider search can still find lower ones. A sputtered or ALD film isn't made so, and its structure may differ.", "known_errors": "In six cells of different compositions, r²SCAN's search for the ionised vacancy went on with more starts at every O, about 65% more hops and a longer anneal at 1,000 K, which lowered the lowest site in two, by 0.05 and 0.15 eV (2 and 10% of the long-range barrier). None of those cells was of lowered density. A minimum that is nearer to several relaxed films than to the first takes the greatest of their gains, which may be too much. At the search's own sites every method takes r²SCAN's gain, which the lowest has in about a third of the cells. Some of a site's depth in a hybrid may be a gain of the film's that r²SCAN lacks. The remaining tests were of defects at single sites in such films. Forms in five compositions were relaxed again in cells eight times as large, in r²SCAN at the lower cutoff and with no new search. Some bare vacancies then gave their electrons to the band, and fell by 0.4 to 1.5 eV (30% of r²SCAN's gap or more), so the small cell can hold forms that a film wouldn't. They were all three neutral ones whose filled level lay within 0.3 eV of the conduction edge, three of 13 from there to 0.7, and seven of nine at +1 within 0.6, but none of 13 deeper forms. With electrons kept at the defect, 39 levels moved by 0.05 eV (root mean square; 4% of that gap), and 81 formation energies by 0.06, but 20 others, in which more than five atoms move over 0.5 Å, by 0.18 (15%). At the same structures, 16 r²SCAN levels differed in VASP by 0.04 eV, and 40 formation energies by 0.07 (root mean squares; 3 and 5% of the gap). From each method's conduction edge, 29 levels lay on average 0.57 eV higher in r²SCAN than in the RPA with G₀W₀'s edge, and 0.40 higher in HSE06 (19 and 14% of G₀W₀'s gap). DD-PBE0's and HISS's differed from the RPA's by 2 and 5% of it (root mean squares), though their gaps are 17% wider.", "lab_check": "We found no measured thermodynamic level or formation energy of this defect in an amorphous film, so those and their trends with composition are unchecked. In crystalline ZnO, each method makes the vacancy deep, with no stable +1 charge, as is observed. Its filled level's depth there was 32% (1.0 eV) less than its absorption peak's energy in HSE06, which misses our bar of 0.8 eV, and 9 to 11% less in DD-PBE0 and HISS. With no bar set, 53 neutral vacancies' filled levels in amorphous InGaZnO₄ were compared with the mean optical depths of states in two sorts of transistor, which were put down to vacancies only by comparison with DFT. On average HSE06's were 17 and 31% too shallow, DD-PBE0's 36 and 13% too deep, and HISS's within 15%. HSE06's gap of amorphous InGaZnO₄ is 21% under measured ones, and DD-PBE0's and HISS's are 8 to 9% over.", "cell": {"name": "cell 1", "atoms": "In36 Ga36 O108", "side_Å": 13.14, "film's_density_g/cm³": 6.02, "defects_per_cm³": "4e+20"}, "table_in_r²SCAN": {"columns": "the O that was taken out and its metals; after a plain relaxation, the O whose place is vacant, the furthest move of an atom in Å and the energy; and the energy of the lowest minimum that was found with the first O's place vacant. Energies are in eV, over the table's lowest.", "rows": ["72 In2Ga2 72 1.0 0.66 0.17", "73 InGa2 73 0.8 1.93 1.93", "74 In3Ga 83 1.6 1.27 1.73", "75 In3 75 0.8 1.01 0.47", "76 In4 75 2.9 1.01 none", "77 In4 77 0.7 2.52 1.90", "78 In3 78 1.1 2.73 2.73", "79 In3 79 0.7 1.46 1.18", "80 In2Ga 80 1.9 1.98 1.42", "81 InGa2 81 1.6 1.32 0.68", "82 In2Ga 82 0.7 2.40 2.35", "83 In2Ga 83 1.2 1.27 1.27", "84 InGa2 84 0.3 2.18 1.57", "85 InGa2 85 1.0 1.46 1.39", "86 In2Ga 86 0.4 3.32 3.17", "87 In3Ga 87 0.9 1.52 1.34", "88 InGa2 88 0.9 1.98 1.98", "89 InGa2 89 1.0 0.99 0.68", "90 In3Ga 90 0.8 2.18 2.18", "91 Ga3 165 2.7 0.48 none", "92 In3 92 0.9 2.43 1.84", "93 In2Ga2 164 2.0 1.68 none", "94 InGa2 94 0.8 2.98 2.72", "95 In3Ga 95 0.6 1.68 1.68", "96 In2Ga 96 0.8 2.73 1.84", "97 In2Ga 97 0.8 2.65 2.65", "98 InGa2 98 0.8 1.66 1.66", "99 In2Ga 99 0.5 2.21 2.21", "100 In2Ga 100 1.0 0.68 0.68", "101 In3Ga 101 0.9 2.27 1.41", "102 In3Ga 102 0.8 2.80 2.80", "103 InGa3 103 0.4 1.05 1.03", "104 In2Ga 138 2.9 1.37 none", "105 InGa2 105 1.3 2.38 2.38", "106 In2Ga2 106 1.1 2.82 2.56", "107 In3Ga 107 0.8 1.86 1.81", "108 InGa2 72 2.5 0.66 none", "109 InGa2 132 1.5 0.96 0.22", "110 Ga3 110 1.2 1.78 1.69", "111 Ga3 111 0.7 2.29 2.21", "112 In2Ga2 112 1.2 1.33 1.33", "113 InGa2 113 1.3 2.79 2.46", "114 InGa2 114 1.0 1.73 0.89", "115 In3Ga 115 0.9 3.13 2.50", "116 In3Ga 116 1.1 2.15 2.15", "117 In2Ga2 117 1.3 2.29 2.28", "118 In2Ga2 145 2.1 0.39 none", "119 In2Ga2 119 1.0 0.63 0.63", "120 In4 75 2.3 1.01 none", "121 In3 121 0.6 2.88 2.88", "122 InGa2 122 1.3 1.19 0.77", "123 In2Ga 123 1.3 1.49 1.49", "124 InGa2 148 1.5 2.02 none", "125 Ga3 125 1.2 1.71 1.71", "126 In2Ga 126 1.1 1.33 0.85", "127 In2Ga 112 1.6 1.33 1.54", "128 In2Ga 128 0.6 1.31 0.38", "129 In3Ga 129 0.4 1.26 1.21", "130 In2Ga 130 0.6 2.26 1.67", "131 In3Ga 131 1.0 1.50 1.44", "132 Ga3 132 1.4 1.36 0.96", "133 In3Ga 133 1.0 2.86 2.42", "134 In3Ga 134 0.7 2.39 2.39", "135 In2Ga 135 1.2 1.82 1.67", "136 InGa2 136 1.1 0.95 0.60", "137 In2Ga 137 0.4 1.18 1.01", "138 InGa2 138 0.6 1.37 0.76", "139 Ga3 139 1.1 2.62 2.60", "140 InGa2 140 0.9 1.38 1.29", "141 In2Ga 111 1.6 2.21 2.90", "142 InGa2 142 0.5 2.98 2.82", "143 In3Ga 143 0.7 3.52 3.52", "144 In3Ga 144 0.7 3.53 3.23", "145 In2Ga 145 0.8 0.39 0.00", "146 In3Ga 146 0.9 1.47 1.47", "147 InGa2 147 0.8 2.18 1.80", "148 In2Ga2 148 1.3 0.84 0.47", "149 InGa2 119 2.6 0.63 1.67", "150 In2Ga 150 0.5 1.13 0.62", "151 InGa2 151 0.8 1.07 1.07", "152 In2Ga 152 0.7 2.19 2.18", "153 In2Ga 153 1.0 1.45 1.31", "154 In2Ga 154 1.2 1.40 1.40", "155 InGa2 126 1.7 2.89 4.32", "156 InGa2 156 1.2 1.59 1.59", "157 In4 75 2.7 1.01 none", "158 In2Ga2 158 1.2 0.84 0.84", "159 In4 159 0.7 1.93 1.49", "160 In2Ga2 160 1.3 1.42 1.42", "161 InGa3 161 0.9 1.35 1.21", "162 In3Ga 162 0.6 1.34 1.31", "163 Ga3 163 0.9 1.03 1.00", "164 InGa2 164 1.1 1.72 1.35", "165 In2Ga 165 0.9 0.48 0.47", "166 InGa2 166 1.4 1.68 1.68", "167 InGa2 145 2.6 0.44 0.51", "168 In3Ga 168 1.2 2.60 2.60", "169 InGa2 169 0.8 2.20 1.54", "170 In2Ga 150 2.4 1.13 2.07", "171 In2Ga2 171 0.9 1.16 0.54", "172 In2Ga 172 1.2 1.74 1.44", "173 Ga3 173 0.5 3.30 3.30", "174 In2Ga 174 1.1 1.75 1.55", "175 In2Ga2 175 0.8 2.10 2.10", "176 In2Ga2 148 2.0 1.99 3.24", "177 In4 177 0.7 3.09 3.09", "178 InGa2 178 1.2 2.80 2.80", "179 InGa3 179 0.9 1.30 1.30"], "after_a_plain_relaxation": {"mean_eV": 1.76, "standard_deviation_eV": 0.76, "mean_by_metals_eV": {"InGa3": "1.24 at 3 sites", "In2Ga2": "1.40 at 13 sites", "In2Ga": "1.66 at 26 sites", "InGa2": "1.73 at 29 sites", "In4": "1.76 at 6 sites", "Ga3": "1.82 at 8 sites", "In3": "2.10 at 5 sites", "In3Ga": "2.19 at 18 sites"}}}, "cell's_gap_eV": {"r²SCAN": 1.6, "HSE06": 2.63, "DD-PBE0": 3.58, "HISS": 3.61, "HSE06, relaxed": 2.66}, "lowest_at_charge_+2": [{"site": "O 145 (In2Ga)", "its_metals_in_the_perfect_film_(and_how_many_O_each_has)": "Ga at 1.95 Å (5 O), In at 2.06 Å (5 O), In at 2.14 Å (6 O)", "film's_change": {"furthest_move": "In by 1.26 Å", "move_over_0.5_Å": "5 In, 10 O and 1 Ga", "bonds_broken": "5 In–O and 5 Ga–O", "bonds_made": "7 In–O and 4 Ga–O"}, "atoms_within_3.5_Å_xyz": "O -1.70 0.04 -0.71; O -0.02 -2.12 0.29; Ga -0.94 -1.56 -1.18; In -0.86 1.88 -1.17; O 2.50 0.38 -0.50; In 2.38 -0.17 1.47; In -0.90 -1.70 2.14; O -1.84 0.32 2.28; O 0.34 -1.57 -2.51; O 0.54 1.09 -2.79; O 0.77 -0.63 2.88; O 1.67 1.80 2.00; Ga 2.17 0.28 -2.36; O 0.65 3.11 -0.63; In -3.33 0.64 0.52; In -0.08 1.37 3.21", "formation_energy_eV": {"r²SCAN": 1.56, "HSE06": 1.69, "DD-PBE0": 2.51, "HISS": 2.67, "HSE06, relaxed": 1.76}, "notes": ["Here or in a minimum beside it the film itself has relaxed for good, for which 0.06 eV, from the search, was added to every method's energy."]}, {"site": "O 145 (In2Ga)", "its_metals_in_the_perfect_film_(and_how_many_O_each_has)": "Ga at 1.95 Å (5 O), In at 2.06 Å (5 O), In at 2.14 Å (6 O)", "film's_change": {"furthest_move": "O by 1.02 Å", "move_over_0.5_Å": "7 O and 1 In", "bonds_broken": "3 In–O and 3 Ga–O", "bonds_made": "2 In–O and 2 Ga–O"}, "atoms_within_3.5_Å_xyz": "O -1.77 0.05 -0.67; O -0.06 -2.12 0.28; Ga -0.96 -1.54 -1.18; In -0.84 1.82 -1.20; O 2.47 0.42 -0.50; In -0.92 -1.59 2.10; O 0.74 -0.49 2.78; O 0.36 -1.49 -2.49; In 2.55 -0.03 1.50; O -2.02 0.44 2.24; O 0.55 1.14 -2.78; Ga 2.17 0.28 -2.35; O 0.56 3.16 -0.58; O 1.73 1.92 2.04; In -0.09 1.45 3.18", "formation_energy_eV": {"r²SCAN": 1.61, "HSE06": 1.65, "DD-PBE0": 2.46, "HISS": 2.51, "HSE06, relaxed": 1.73}}, {"site": "O 145 (In2Ga)", "its_metals_in_the_perfect_film_(and_how_many_O_each_has)": "Ga at 1.95 Å (5 O), In at 2.06 Å (5 O), In at 2.14 Å (6 O)", "film's_change": {"furthest_move": "O by 1.17 Å", "move_over_0.5_Å": "6 O and 1 In", "bonds_broken": "5 In–O and 4 Ga–O", "bonds_made": "4 In–O and 1 Ga–O"}, "atoms_within_3.5_Å_xyz": "O -0.10 -1.92 0.30; O -1.86 0.13 -0.64; Ga -1.08 -1.46 -1.17; In -0.90 1.88 -1.16; In 2.25 -0.11 1.36; O 2.64 0.61 -0.58; In -1.03 -1.56 2.14; O 0.64 -0.44 2.77; O 0.21 -1.52 -2.49; O 0.50 1.20 -2.67; O -2.08 0.45 2.32; O 1.72 1.92 1.97; O 0.52 3.20 -0.52; Ga 2.22 0.59 -2.42", "formation_energy_eV": {"r²SCAN": 1.65, "HSE06": 1.53, "DD-PBE0": 2.31, "HISS": 2.22, "HSE06, relaxed": 1.62}}], "lowest_at_charge_0,_from_228_starts": [{"site": "O 147 (InGa2)", "trapped_electrons": {"of_the_highest_filled_level": "In with 3 O has 24% (and gains 0.73 e), Ga with 4 O has 16% (and gains 0.47 e)", "closest_of_those_metals": "In–Ga at 2.64 Å, against 3.06 in the perfect film"}, "film's_change": {"furthest_move": "In by 1.02 Å", "move_over_0.5_Å": "2 In, 1 Ga and 3 O", "bonds_broken": "5 In–O", "bonds_made": "4 In–O and 1 Ga–O"}, "atoms_within_3.5_Å_xyz": "In -0.01 1.22 -0.73; Ga 0.49 -1.37 -0.89; O -0.25 -2.50 0.45; O -2.02 1.77 0.23; Ga -1.56 1.28 1.98; O 2.28 -2.00 -0.18; O 0.03 2.22 2.07; O -1.03 1.30 -2.56; O 2.35 0.06 2.08; O -1.90 -0.51 2.45; O -0.54 -2.10 -2.31; O 0.34 3.29 -0.52; O -2.83 -1.85 -0.64; O 1.92 -1.27 -2.57; Ga 3.35 -0.67 0.71", "formation_energy_eV": {"r²SCAN": 2.59, "HSE06": 2.24, "DD-PBE0": 2.24, "HISS": 2.38, "HSE06, relaxed": 2.23}}, {"site": "O 147 (InGa2)", "trapped_electrons": {"of_the_highest_filled_level": "In with 3 O has 24% (and gains 0.75 e), Ga with 4 O has 16% (and gains 0.45 e)", "closest_of_those_metals": "In–Ga at 2.65 Å, against 3.06 in the perfect film"}, "film's_change": {"furthest_move": "In by 0.97 Å", "move_over_0.5_Å": "1 In, 1 Ga and 3 O", "bonds_broken": "4 In–O", "bonds_made": "3 In–O and 1 Ga–O"}, "atoms_within_3.5_Å_xyz": "In 0.00 1.16 -0.78; Ga 0.50 -1.44 -0.85; O -0.22 -2.59 0.48; O -2.00 1.75 0.21; Ga -1.57 1.28 1.96; O -1.02 1.25 -2.59; O 2.27 -2.07 -0.17; O 2.30 0.09 2.07; O -1.88 -0.51 2.44; O -0.04 2.34 2.13; O -0.54 -2.15 -2.29; O 0.35 3.22 -0.58; O -2.82 -1.86 -0.64; O 1.93 -1.28 -2.55; Ga 3.32 -0.73 0.75", "formation_energy_eV": {"r²SCAN": 2.63, "HSE06": 2.35, "DD-PBE0": 2.37, "HISS": 2.61, "HSE06, relaxed": 2.23}}], "level_(+2/0)_from_the_conduction_edge_eV": {"r²SCAN": 0.52, "HSE06": 0.35, "DD-PBE0": -0.04, "HISS": 0.08, "HSE06, relaxed": 0.3}, "methods_agree_on_its_sign": false, "notes": ["The defect was undone at 48 minima of charge +2, and gains of up to 0.06 eV were added back at 37 of all 501.", "In the search's r²SCAN a refused minimum lay 0.40 eV (29% of the long-range barrier) under the lowest site, in a film that had relaxed for good, with the gain that was then known added back. It wasn't kept, as its own or a neighbouring minimum's test found a still lower film, though it may not have taken all that gain.", "In the search's r²SCAN a refused minimum lay 0.31 eV (23% of the long-range barrier) under the lowest site, in a film that had relaxed for good, with the gain that was then known added back. It wasn't kept, as after further tests for a gain it lay 0.05 eV under, and then rose by 0.03 in a cell four times as large."], "run_times": ["rough r²SCAN relaxations of a search, in our DFT code, 94 runs (179 atoms): 72 to 897 s each on 8 vCPUs (AMD EPYC).", "relaxations with a learned potential, and not DFT, 2 runs (179 atoms): 69 to 103 s each on one shared H100.", "rough r²SCAN relaxations of a search, in our DFT code, 38 runs (179 to 180 atoms): 9 to 66 s each on one H200.", "anneals by molecular dynamics, and relaxations with a learned potential, and not DFT, 2 runs (179 atoms): 325 to 329 s each on one shared H100.", "r²SCAN single points at the search's sites, with the search for lower states, in our DFT code, 7 runs (179 atoms): 83 to 112 s each on one H200.", "r²SCAN relaxation and single point, in our DFT code, 10 runs (179 to 180 atoms): 14 to 31 s each on one H200.", "single points in HSE06, DD-PBE0, HISS, with the search for lower states, in our DFT code, 19 runs (179 to 180 atoms): 38 to 55 s each on one H200.", "HSE06 relaxation and single point, in our DFT code, 10 runs (179 to 180 atoms): 20 to 32 s each on one H200.", "single points in r²SCAN, HSE06, DD-PBE0, HISS, with the search for lower states, in our DFT code (180 atoms): 132 s on one H200.", "single points in HSE06, with the search for lower states, in our DFT code (180 atoms): 41 s on one H200.", "the whole cell's rough r²SCAN force constants, by finite differences, in our DFT code, 16 runs (179 atoms): 131 to 181 s each on one H200.", "r²SCAN saddle search and single point, in our DFT code, 9 runs (179 atoms): 13 to 20 s each on one H200.", "HSE06 saddle search and single point, in our DFT code, 9 runs (179 atoms): 27 to 61 s each on one H200.", "the molecule O₂ in each method, in our DFT code (2 atoms): 256 s on 8 vCPUs (AMD EPYC).", "r²SCAN saddle search and single point, in our DFT code, 6 runs (179 atoms): 225 to 569 s each on 8 vCPUs (AMD EPYC, Intel Xeon).", "single points in HSE06, DD-PBE0, HISS, with the search for lower states, in our DFT code, 6 runs (179 atoms): 40 to 71 s each on one H100.", "HSE06 saddle search and single point, in our DFT code, 6 runs (179 atoms): 28 to 59 s each on one H100.", "the whole cell's rough r²SCAN force constants, by finite differences, in our DFT code, 6 runs (179 atoms): 141 to 189 s each on one H100."]}